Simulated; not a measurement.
{"formula": "NaNd(SO4)2", "space_group": "P-1", "property": "vacancy", "of": {"defect": "Nd vacancy", "ends_as": "Na on Nd's site, 4.7 Å from a vacancy of Na", "charge": 0}, "method": {"name": "r²SCAN supercell, relaxed in a fixed cell", "program": "our DFT code", "known_error": "In 25 pure metals the vacancy's energy was 0.3 eV from the measured one on average and up to 1.1 eV off, and five vacancies other than O's in compounds with a gap were 0.2 to 1.1 eV too low; no alloy or metallic compound was checked, and of magnetic compounds only two oxides, whose O vacancies were 0.3 and 0.9 eV too high."}, "notes": ["It is in a supercell of 96 atoms that repeats every 10.6 Å.", "The 4f electrons of Nd are held in the core, so a vacancy's electrons or holes can't change their number here. If they do in the real crystal, the vacancy takes less energy.", "In the compound the chemical potential of Nd is at most its element's, and wherever it is lower, the vacancy costs less by as much.", "Only the neutral defect was calculated, though in a crystal with a gap a charged one may cost less.", "The remaining notes are on the crystal's structure and ground state.", "Nd is calculated as trivalent, with its 4f electrons held in the core, so their moment and levels are left out. Its PAW file is pslibrary's, regenerated with an added f projector that was set by agreement with VASP.", "The gap in r²SCAN is usually too narrow, but the 4f levels that are left out, above all Pr's and Tb's, can really lie inside a wide gap, and make the real one narrower still."], "caution": "Some of these results are doubtful; see the notes after them.", "structure": {"cell": {"a": 6.313, "b": 6.952, "c": 7.123, "alpha": 99.05, "beta": 96.35, "gamma": 90.7}, "sites": [["Na", "2i", 0.0595, 0.193, 0.2876], ["Nd", "2i", 0.3618, 0.6947, 0.2048], ["S", "2i", 0.1323, 0.3177, 0.7856], ["S", "2i", 0.4361, 0.7873, 0.7144], ["O", "2i", 0.0023, 0.1608, 0.8406], ["O", "2i", 0.0175, 0.5268, 0.2494], ["O", "2i", 0.247, 0.2458, 0.621], ["O", "2i", 0.2856, 0.7927, 0.5404], ["O", "2i", 0.3026, 0.393, 0.9445], ["O", "2i", 0.3115, 0.794, 0.879], ["O", "2i", 0.4108, 0.0446, 0.2535], ["O", "2i", 0.4399, 0.391, 0.3126]], "relaxed_in": "r²SCAN", "starting_structure": "a measured one from the Crystallography Open Database"}, "values": {"formation_energy_with_its_atom_put_in_its_element_eV": 15.65, "the_same_with_no_atom_moved_eV": 16.72, "element_as": "double hcp Nd (space group P6_3/mmc)", "change_of_net_moment_without_4f_moments_muB": null}, "ground_state": {"method": "r²SCAN", "program": "our DFT code", "energy_above_hull_meV_per_atom": 0, "magnetic_order_without_4f_moments": "none"}, "notes_on_the_results": {"notes": ["Relaxing moves the nearest atoms: 9 O by between 0.06 Å inwards and 0.19 Å outwards. One Na atom moves into the empty site and leaves its own, so the defect is an antisite, 4.7 Å from a vacancy of Na. The distances that shorten by 0.4 Å or more, to under 3.6 Å, are 2 Na–O from 5.10 to 2.40 Å, 1 Na–O from 7.05 to 2.53 Å, 1 Na–O from 6.43 to 2.58 Å, 1 Na–O from 6.61 to 2.59 Å, 1 Na–O from 4.04 to 2.60 Å, 1 Na–O from 3.64 to 2.61 Å and 2 more, which may include new bonds.", "It has no moment in this cell, where both spins share an odd number of electrons equally, though a lone vacancy would have at least one unpaired. A state with 3.0 μB lies 0.28 eV lower in this cell. It was set aside, since it lies higher once each has its estimated correction for band filling. That estimate is rough for such a vacancy, so its moment is unsure. The crystal's gap in r²SCAN is 6.31 eV, and the vacancy leaves 3.0 holes in the valence band or near it. Electrons or holes crowd the band of so small a cell, and an estimate of that, 0.43 eV, has been taken off the energy. Even so, the vacancy's energy can lie 0.5 eV from a lone one's.", "Many real oxides, nitrides and halides trap a hole on one or two anions beside a cation's vacancy, and a functional without exact exchange tends to spread it. So such a vacancy's empty levels may lie much deeper in the gap, and nothing here shows that it is a shallow acceptor.", "A learned potential (PET-OMat) gave DFT its first guess. It also pushed the atoms around this vacancy to look for other minima, and the lowest that it reached in that way led DFT to the same energy as another starting structure. Eight further starting structures for DFT had a new bond between two of the vacancy's anions, or one anion moved into the empty site. Those gave no clearly lower form. The potential also relaxed nearby atoms of other elements into the empty site. Only its lowest result was a further starting structure for DFT, with one Na moved in from 4.7 Å away, though the nearest Na lies at 4.0 Å. That led to the lowest form. No run began with a new bond between the anions around the site that the Na left, which might lower the form with the moved Na. A form with the site still empty could persist behind a barrier, which wasn't calculated. Such a search can miss a still lower form. Also relaxed: the same site from its first guess, 0.55 eV higher (its largest move is Na's 0.49 Å and its shortest new contact is Na–O at 2.53 Å); the same site from a starting structure with an anion in the empty site, 0.63 eV higher (its largest move is O's 2.24 Å and its shortest new contact is O–O at 1.48 Å); the same site from a starting structure with an anion in the empty site, 0.67 eV higher (its largest move is O's 2.49 Å and its shortest new contact is O–O at 1.47 Å); the same site from a starting structure with an anion in the empty site, 1.32 eV higher; the same site from a starting structure with an anion in the empty site, 3.23 eV higher. Part of that comparison is only on the relaxation's coarser k-points."]}, "run_times": {"this_property": ["The learned potential PET-OMat, relaxations of a supercell with a vacancy (95 atoms, 1 defect position): 3.4 min on 16 vCPUs (AMD EPYC).", "Our DFT code, r²SCAN relaxation in a fixed cell, 22 runs (95 atoms, 8 k-points): from 56 s (6 steps) to 6.6 min (30 steps) on 16 vCPUs (Intel Xeon), summing to 64 min.", "Our DFT code, r²SCAN single point, 38 runs: from 12 s (24 atoms, 72 k-points) to 2.5 min (95 atoms, 8 k-points, spin-polarised) on 16 vCPUs, summing to 52 min.", "Our DFT code, r²SCAN single point (24 atoms, 32 k-points): 16 s on 4 vCPUs (Intel Xeon).", "Our DFT code, r²SCAN relaxation in a fixed cell, 3 runs (8 k-points): from 49 s (96 atoms, 6 steps) to 3.3 min (95 atoms, 6 steps) on 16 vCPUs (Intel Xeon), summing to 6.6 min.", "Our DFT code, r²SCAN single point, 6 runs (95 atoms): from 55 s (8 k-points) to 9.5 min (8 k-points, spin-polarised) on 16 vCPUs (Intel Xeon), summing to 20 min.", "Together these used 39 vCPU-hours.", "Its runs, timed or not, include those on the perfect crystal, but not any shared ones behind its element's energy.", "Besides those, the learned potential PET-OMat, relaxations with an atom of another element moved into the empty site: 26 min on 16 vCPUs (AMD EPYC), for 64 vacancies at once."]}}